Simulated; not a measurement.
{"formula": "La3InGe", "space_group": "Fmmm", "property": "electric field gradients and quadrupole couplings", "method": {"name": "r²SCAN", "program": "dft", "known_error": "These runs use the DFT code's usual PAW data, as the ground state did."}, "notes": ["The gradients are for atoms at rest. Vzz is the tensor's principal value of largest size. A coupling is the size of eQVzz/h, for the isotope's tabulated quadrupole moment Q (Stone, IAEA, INDC(NDS)-0833, 2021). A site's number counts its element's sites in the structure's order.", "Spin–orbit coupling is left out, which can move the gradients at and beside In. In our tests it moved some heavy elements' by next to nothing, and Bi's in Bi₂Se₃ by over half.", "The gradients are those of the magnetic state, whose order, uneven filling of the orbitals or slight distortion can give a site a gradient or an asymmetry that the structure's symmetry forbids. Where it makes a site's atoms differ, the largest is given. An NQR line leaves out the hyperfine field of that order, which would split it."], "caution": "Some of these results are doubtful; see the notes after them.", "structure": {"cell": {"a": 7.388, "b": 9.794, "c": 16.71}, "sites": [["La", "8i", 0, 0, 0.1942], ["La", "16m", 0, 0.1981, 0.4004], ["In", "8g", 0.1949, 0, 0], ["Ge", "8f", 0.25, 0.25, 0.25]], "relaxed_in": "r²SCAN", "starting_structure": "a calculated one from the Alexandria database"}, "values": {"sites": {"La1": {"Vzz_1e21_V_per_m2": -12.7, "asymmetry": 0.08, "isotope": "139La", "quadrupole_coupling_size_MHz": 63.1, "highest_NQR_line_MHz": 13.5}, "La2": {"Vzz_1e21_V_per_m2": -14.9, "asymmetry": 0.07, "isotope": "139La", "quadrupole_coupling_size_MHz": 74.3, "highest_NQR_line_MHz": 15.9}, "In": {"Vzz_1e21_V_per_m2": 4.55, "asymmetry": 0.02, "Vzz_axis": "along a (towards a neighbouring In)", "isotope": "115In", "quadrupole_coupling_size_MHz": 84.9, "highest_NQR_line_MHz": 14.2}, "Ge": {"Vzz_1e21_V_per_m2": 8.91, "asymmetry": 0.2, "isotope": "73Ge", "quadrupole_coupling_size_MHz": 42.2, "highest_NQR_line_MHz": 7.02}}}, "ground_state": {"method": "r²SCAN", "program": "dft", "energy_above_hull_meV_per_atom": 49, "magnetic_order": "ferromagnetic", "kind_of_order_is_decided_in_this_method": false}, "notes_on_the_results": {"notes": ["By Löwdin's projections in the DFT code, In's p orbital along the axis of Vzz holds 0.71 electrons, and the two across it 0.84 each on average. These counts move charge from anions to cations, so they compare only between sites with like neighbours, and to about 0.03 electron. In our tests an imbalance of under 0.2 electron followed the gradient poorly.", "At La1, La2 and Ge, a coarser mesh of k-points may change the gradient by up to a quarter, or by 0.04 × 10²¹ V/m² where it is small.", "The remaining notes are on the crystal's structure and ground state.", "Another structure of this formula, one from the Materials Project in space group Fmm2, lies 41 meV per atom below the crystal.", "The magnetic order is undecided, since the lowest states are too close to rank with confidence. DFT often gives a metal weak moments that the real one lacks, so this one's may not be real."]}, "run_times": {"this_property": ["r²SCAN single point with electric field gradients (10 atoms, 1,440 k-points, spin-polarised): 7.2 min on 16 vCPUs (Intel Xeon).", "r²SCAN single point with electric field gradients on a coarser k-mesh as a check (10 atoms, 720 k-points, spin-polarised): 88 s on 16 vCPUs (Intel Xeon).", "r²SCAN single point, 2 runs (10 atoms, 300 k-points, spin-polarised): 62 to 67 s each on 16 vCPUs (AMD EPYC).", "Together these used 2.9 vCPU-hours."]}}